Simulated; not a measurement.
{"formula": "CoPd", "space_group": "Cmcm", "property": "dilute substitutional solute", "of": {"solute": "Al"}, "method": {"name": "r²SCAN supercell, relaxed in a fixed cell and corrected for its strain", "program": "dft", "known_error": "In pure non-magnetic metals, plain r²SCAN missed 22 measured heats of solution by 0.13 eV on average and up to 0.5, 32 changes of volume by 0.6 Å³ and up to 3.8, with transition metals' the worst, and 18 bindings with a vacancy by 0.07 eV and up to 0.2, and all three heats at saturation were 0.3 to 0.7 eV too high; no compound was checked; no magnet was checked in this functional."}, "notes": ["One atom of Al took the place of one of Co or Pd in a ferromagnetic supercell of 64 atoms that repeats every 9.7 Å, and the atoms were relaxed in the fixed cell. Each of two unlike sites was calculated.", "The remaining notes are on the crystal's structure and ground state.", "r²SCAN puts the magnetic metals Cr, Fe and Co too low in energy beside many of their compounds, so one that has been made can seem unstable, most of all where that element is among its competing phases.", "r²SCAN can give a metal moments that are too large, or that the real one lacks, and can choose the wrong order."], "structure": {"cell": {"a": 2.652, "b": 9.784, "c": 4.045}, "sites": [["Co", "4c", 0, 0.0635, 0.25], ["Pd", "4c", 0, 0.3282, 0.25]], "relaxed_in": "r²SCAN", "starting_structure": "a calculated one from the Alexandria database"}, "values": {"replaces": "Co", "heat_of_solution_from_its_element_eV": -1.68, "chemical_potential_of_the_replaced_atom_for_that_heat_from_its_element_eV": 0.0, "heat_of_solution_at_saturation_eV": 0.91, "change_of_volume_Å3_per_solute_atom": 2.4}, "ground_state": {"method": "r²SCAN", "program": "dft", "energy_above_hull_meV_per_atom": 50, "magnetic_order": "ferromagnetic"}, "notes_on_the_results": {"notes": ["Its heat of solution on Co is −1.68 eV, counted from fcc Al (space group Fm-3m), so dissolving it gives off heat. By these energies the host lies above a mixture of other phases, and so can't grow in equilibrium. The conditions that those would set stand in for its growth, with a chemical potential, counted from the element at 0 K, of 0.00 eV for Co. The heat would be −1.21 eV on Pd. At saturation the heat on Co is 0.91 eV, with chemical potentials, counted from the elements at 0 K, of −2.59 eV for Al and 0.00 eV for Co, in equilibrium with elemental Co, solid CoPd₂ from Alexandria and solid Pd₅Al from the Materials Project. That heat depends on how stable solid CoPd₂ really is, for which only a predicted structure was used. The higher the heat at saturation, the less dissolves. The host lies 50 meV per atom above its competing phases of other formulas, and is taken as level with them for the chemical potentials, which is a convention: setting them by the host and some of those phases could move a heat by many times that much.", "With the Al on Co, relaxing moves the nearest atoms: 4 Co by 0.05 to 0.15 Å outwards; 7 Pd by 0.02 Å inwards on average. The Al ends 0.09 Å off the site, and as nearest neighbours has 4 Co at 2.47 to 2.80 Å and 7 Pd at 2.55 to 2.69 Å. By the cell's stress and the host's bulk modulus, each atom of Al would swell the crystal by 2.4 Å³, or 18% of a mean atom's volume. The solute is set against the supercell relaxed without it, which lies 0.06 eV under the undistorted crystal. The Al has next to no moment. It changes the crystal's net moment by −3.49 μB.", "On Pd the Al would change the volume by −1.5 Å³, and has 7 Co at 2.54 to 2.68 Å and 6 Pd at 2.59 to 2.78 Å.", "No site between the atoms was calculated. Each cell was relaxed again after the Al had been pushed 0.3 Å off its place, so that no symmetry could hold it. That gained no more than 0.02 eV. A lower form may still have been missed. Zero-point motion and the entropy of vibrations are left out."]}, "run_times": {"this_property": ["Choice of a supercell: 3 s on 16 vCPUs (AMD EPYC).", "r²SCAN single point (4 atoms, 2,880 k-points, spin-polarised): 48 s on 16 vCPUs (AMD EPYC).", "r²SCAN single point, 6 runs (spin-polarised): from 46 s (4 atoms, 2,880 k-points) to 11 min (64 atoms, 180 k-points) on 16 vCPUs (AMD EPYC), summing to 40 min.", "r²SCAN relaxation in a fixed cell, 6 runs (64 atoms, 3×3×3 k-mesh, spin-polarised): from 3.0 min (5 steps) to 11 min (10 steps) on 16 vCPUs, summing to 39 min.", "Together these used 21 vCPU-hours.", "Its runs, timed or not, include those on the perfect crystal, but not any shared ones behind its elements' energies and its competing phases."]}}